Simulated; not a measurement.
{"formula": "C3H16N6O2S3", "space_group": "C2/c", "property": "spin–orbit splittings at the band edges", "method": {"name": "r²SCAN with spin–orbit coupling", "program": "dft", "known_error": "In our tests on 11 semiconductors with no atom heavier than tellurium, r²SCAN's split-off energies were typically 5% under the measured ones (in Carrier and Wei, arXiv:cond-mat/0403409), while its gaps are usually too narrow, and its spin splittings have had only one test against measurement (Sakano et al., arXiv:1205.3005)."}, "notes": ["The bands, and so the gap, were made self-consistent with spin–orbit coupling, with no atom moved.", "The crystal has an inversion, which with time reversal keeps every level twofold, so no band's spins are split.", "Coordinates of k are in the reciprocal axes of the conventional cell.", "The remaining notes are on the crystal's structure and ground state.", "In a crystal of molecules, the gap in r²SCAN+rVV10 was typically 35 to 45% narrower than by G₀W₀ in our tests."], "values": {"r²SCAN_gap_without_the_coupling_eV": 4.01, "r²SCAN_gap_with_the_coupling_eV": 4.01, "valence_top_at": "near k = (0, 1, 0.17)", "conduction_bottom_at": "near k = (0.33, 0.29, 0.38)", "valence_spin_splitting_meV": 0, "valence_spin_splitting_coefficient_α_eV_Å": 0, "conduction_spin_splitting_meV": 0, "conduction_spin_splitting_coefficient_α_eV_Å": 0}, "structure": {"cell": {"a": 7.912, "b": 8.72, "c": 16.414, "beta": 88.11}, "sites": [["C", "4e", 0, 0.1841, 0.25], ["C", "8f", 0.1251, 0.1386, 0.5637], ["H", "8f", 0.0079, 0.2257, 0.0305], ["H", "8f", 0.1122, 0.3987, 0.1181], ["H", "8f", 0.127, 0.0109, 0.7794], ["H", "8f", 0.1441, 0.086, 0.4434], ["H", "8f", 0.1952, 0.4762, 0.9624], ["H", "8f", 0.2115, 0.464, 0.3606], ["H", "8f", 0.2364, 0.1612, 0.2953], ["H", "8f", 0.2725, 0.3137, 0.0873], ["O", "8f", 0.1725, 0.3677, 0.0678], ["N", "8f", 0.084, 0.1515, 0.4862], ["N", "8f", 0.1308, 0.1055, 0.2771], ["N", "8f", 0.2442, 0.0377, 0.5823], ["S", "4e", 0, 0.3816, 0.25], ["S", "8f", 0.0244, 0.2461, 0.6382]], "relaxed_in": "r²SCAN+rVV10", "starting_structure": "a calculated one from the Materials Project"}, "ground_state": {"method": "r²SCAN+rVV10", "program": "dft", "energy_above_hull_meV_per_atom": 30, "magnetic_order": "none"}, "notes_on_the_results": {"notes": ["Without the coupling, neither edge is a threefold level that lies clear of the other bands, so no split-off energy is given."]}, "run_times": {"this_property": ["r²SCAN single point, 2 runs (60 atoms): 7 s (16 k-points) and 16 s (96 k-points) on 16 vCPUs (AMD EPYC).", "r²SCAN single point with band energies, 3 runs (60 atoms, 16 k-points): from 12 s (bands at 30 k-points) to 24 s (bands at 43 k-points) on 16 vCPUs (AMD EPYC), summing to 50 s.", "r²SCAN+SOC single point with band energies (60 atoms, 16 k-points, with a search for the band edges over many further k-points): 16 s on 16 vCPUs (AMD EPYC).", "Together these used 24 vCPU-minutes."]}}